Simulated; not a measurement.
{"formula": "MoSe2", "space_group": "P6_3/mmc", "property": "doping limits", "method": {"name": "r²SCAN+rVV10 supercells of the charged native defects, at one k-point, corrected for their size, and set against HSE06's band edges, with the energies of some that come near setting a limit from a larger supercell of 114 atoms", "program": "VASP 6.6.1, with our DFT code for the band edges and the permittivity, and pydefect 0.10.1 for the correction", "known_error": "Where two crystals' limits differed by 0.75 eV or more, the one with the lower value had reached the higher measured carrier density in 26 of 26 p-type pairs, mostly against three oxides, and 36 of 47 n-type ones, and in wide gaps the limits can be too hopeful by 0.7 eV or more."}, "notes": ["The limits are from vacancies of Mo and Se; interstitial Mo and Se; the antisites Se on Mo and Mo on Se. Net charges are in brackets, with any spin. With its electrons paired, each is taken at its usual charges, or, if it has none, at growing charges of both signs, up to one that is too great for it, and beyond 4 only as far as its ions' full charges lead. Unpaired electrons are tried where one of those states has a level for them. A listed state needn't be the defect's stable one anywhere in the gap, and at a high charge may include carriers that the host traps beside it. The supercell has 54 atoms, and its images lie 9.9 Å apart. There, at one mean-value k-point, away from Γ, VASP relaxed 55 defect structures with PBEsol, and then, with r²SCAN+rVV10, each defect's best at each charge that it held. A relaxation stops, often at its first step in the second functional, once it is predicted to gain under 4 meV more in the first or 8 meV in the second, and that gain is counted. One that runs out of steps may have up to 50 meV left. The size correction (after Kumagai and Oba) uses a static permittivity of 6.8 to 16.4 by axis.", "A limit is the Fermi level at which the first of these native defects costs nothing, and says nothing of whether a dopant dissolves or is shallow."], "caution": "The crystal's structure or ground state is in some doubt; see the notes after the results.", "values": {"host_band_gap_eV": 1.39, "p_type_limit_above_valence_band_eV": -1.53, "n_type_limit_below_conduction_band_eV": -1.02, "growth_for_these_limits": "the best for each doping"}, "structure": {"cell": {"a": 3.305, "c": 13.092}, "sites": [["Mo", "2c", "1/3", "2/3", 0.25], ["Se", "4f", "1/3", "2/3", 0.6234]], "relaxed_in": "r²SCAN+rVV10", "starting_structure": "a calculated one from the Materials Project"}, "ground_state": {"method": "r²SCAN+rVV10", "program": "our DFT code", "energy_above_hull_meV_per_atom": 0, "magnetic_order": "none"}, "notes_on_the_results": {"notes": ["Aligned by the mean electrostatic potential, HSE06's valence-band top lies 0.22 eV below r²SCAN+rVV10's, and its conduction-band bottom 0.20 eV above r²SCAN+rVV10's, whose gap is 0.98 eV with the supercell's settings. The chemical potentials are bounded by the crystal's competing phases, calculated in our DFT code with r²SCAN+rVV10 at 0 K. Any lower form of its own formula is ignored.", "With r²SCAN+rVV10, VASP also relaxed the defects that come within 0.2 eV of setting the n-type limit in a larger supercell, of 114 atoms whose images lie 14.4 Å apart, and corrected them likewise. That changed their energies by −0.18 eV for the Se vacancy (2−), +0.73 eV for the Mo vacancy (5−, spin 1/2), +0.30 eV for the Mo vacancy (4−, spin 1) and +0.10 eV for the Mo vacancy (3−, spin 3/2). The results include those changes, while the structures and the other defects' energies are the first cell's. The first cell alone gave an n-type limit of −0.97 eV. In our tests, doubling the cell once more moved such defects' pinning levels by 0.03 eV on average, either way, and by 0.16 at most. With r²SCAN+rVV10, VASP also ran the donors that would pin first in a larger supercell, of 114 atoms whose images lie 14.4 Å apart, but for interstitial Mo (4+), a carrier that was held in the first cell didn't stay localised there. So they all keep the first cell's energies, of which that state's is less sure than usual.", "p-type limit: −1.53 eV, counted from the valence-band top into the gap, and so inside the band. Only with the Fermi level there would interstitial Mo (3+, spin 3/2) and interstitial Mo (4+) cost nothing. This is in the growth that favours p-type doping most, with chemical potentials, counted from the elements at 0 K, of −2.26 eV for Mo and 0.00 eV for Se, in equilibrium with elemental Se.", "In that growth, with the Fermi level at the valence-band top, the formation energies, in the order in which the donors would pin it, are 4.60 eV for interstitial Mo (3+, spin 3/2), 6.14 eV for interstitial Mo (4+), 3.37 eV for Se on Mo (2+), 4.99 eV for interstitial Mo (2+, spin 2), 3.09 eV for Se on Mo (+, spin 3/2), 6.85 eV for Mo on Se (2+), 5.96 eV for interstitial Mo (+, spin 3/2) and 6.73 eV for Mo on Se (+, spin 1/2). Where a defect costs more at a greater charge, by these energies it never takes that charge with the Fermi level in the gap. Interstitial Mo (3+, spin 3/2) has 6 Se at 2.56 Å.", "n-type limit: −1.02 eV, counted from the conduction-band bottom into the gap, and so inside the band. Only with the Fermi level there would the Se vacancy (2−) and the Mo vacancy (5−, spin 1/2) cost nothing. This is in the growth that favours n-type doping most, with chemical potentials, counted from the elements at 0 K, of −0.90 eV for Mo and −0.68 eV for Se.", "In that growth, with the Fermi level at the conduction-band bottom, the formation energies, in the order in which the acceptors would pin it, are 2.03 eV for the Se vacancy (2−), 5.08 eV for the Mo vacancy (5−, spin 1/2), 4.15 eV for the Mo vacancy (4−, spin 1), 3.65 eV for the Mo vacancy (3−, spin 3/2), 3.83 eV for interstitial Se (2−), 2.01 eV for the Se vacancy (−, spin 1/2), 4.42 eV for Se on Mo (2−), 5.58 eV for Mo on Se (2−), 4.21 eV for interstitial Se (−, spin 1/2), 4.59 eV for Se on Mo (−, spin 1/2) and 4.67 eV for Mo on Se (−, spin 3/2). Where a defect costs more at a greater charge, by these energies it never takes that charge with the Fermi level in the gap. Around the Se vacancy (2−), its 3 nearest Mo (at first 2.53 Å away) move about 0.05 Å inwards.", "The Se vacancy (2+), the Se vacancy (+), interstitial Mo (5+), Se on Mo (4+), Se on Mo (3+), Mo on Se (4+) and Mo on Se (3+) are left out, since each doesn't hold that charge here, and takes electrons from the valence band or from distant atoms. Se on Mo (4−), Se on Mo (3−), Mo on Se (4−) and Mo on Se (3−) are left out, since each doesn't hold that charge here, and gives electrons to the conduction band or to distant atoms. Whether a defect holds a charge was tested only in PBEsol or r²SCAN, so a state that is left out might be held with the Fermi level between r²SCAN's band edge and HSE06's. Both limits lie beyond r²SCAN's own band edges, so such a state could pin the Fermi level sooner. A hole or an electron in a wide orbital that is made of a band's own states is taken to move with that band's edge from r²SCAN to HSE06. The formation energies above include that change, which is 0.44 eV for Se on Mo (2+), 0.20 eV for the Mo vacancy (4−, spin 1), 0.59 eV for the Mo vacancy (5−, spin 1/2) and 0.40 eV for Mo on Se (2−). Far inside a band, a charge state that wasn't calculated can form first. So may one that the defect doesn't hold at the band's edge. Such a limit can therefore be too hopeful, by up to about 1 eV.", "The remaining notes are on the crystal's structure and ground state.", "At its size, the gap in r²SCAN+rVV10 is typically 20 to 40% too narrow, by our tests, and can be under half the real one."]}, "run_times": {"this_property": ["Our DFT code, r²SCAN single point, 2 runs (6 atoms): 9 s (98 k-points) and 13 s (363 k-points) on 4 vCPUs (Intel Xeon).", "Our DFT code, r²SCAN single point with band energies, 3 runs (6 atoms): from 6 s (243 k-points, bands at 4 k-points) to 12 s (98 k-points, bands at 18 k-points) on 4 vCPUs, summing to 26 s.", "Our DFT code, HSE06 single point with band energies (6 atoms, 128 k-points, bands at 3 k-points): 28 s on 16 vCPUs (AMD EPYC).", "Our DFT code, r²SCAN DFPT Γ-point phonons, permittivity and Born charges with their ground state (6 atoms, 300 k-points, 300-point k-mesh for the density and further k-points of its own for the field's response): 25 s on 16 vCPUs (AMD EPYC).", "pydefect, finite-size charge corrections, 89 runs: 2 to 4 s each on 4 vCPUs, summing to 3.4 min.", "Its runs, timed or not, include those on the perfect crystal, and any on an element, but not those behind its hull of competing phases."]}}